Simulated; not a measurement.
{"formula": "AgCrSnSe3", "space_group": "Cmcm", "property": "altermagnetism and spin splitting", "method": {"name": "r²SCAN", "program": "dft", "known_error": "Its classing of a given order agreed with a second analysis for all 137 antiferromagnets in our tests, so it is as sure as the calculated order and structure."}, "notes": ["The values leave out spin–orbit coupling.", "The remaining notes are on the crystal's structure and ground state.", "r²SCAN can choose the wrong magnetic order, or give one to a crystal that really has none."], "caution": "The crystal's structure or ground state is in some doubt; see the notes after the results.", "values": {"is_altermagnet": false, "largest_spin_moment_within_a_sphere_μB": 2.94, "best_other_order_less_best_altermagnet_meV_per_magnetic_atom": -1.4}, "structure": {"cell": {"a": 3.771, "b": 14.63, "c": 10.288}, "sites": [["Ag", "4c", 0, 0.3225, 0.25], ["Cr", "4a", 0, 0, 0], ["Sn", "4c", 0, 0.6703, 0.25], ["Se", "4c", 0, 0.0372, 0.25], ["Se", "8f", 0, 0.3835, 0.0194]], "relaxed_in": "r²SCAN", "starting_structure": "a calculated one from the Open Quantum Materials Database"}, "ground_state": {"method": "r²SCAN", "program": "dft", "energy_above_hull_meV_per_atom": 56, "magnetic_order": "antiferromagnetic"}, "notes_on_the_results": {"notes": ["In the calculated order, spins are parallel out to 3.77 Å, and opposed in all of the Cr–Cr pairs at 5.14 Å and in all at 6.38 Å. The real crystal's pattern can be another.", "It isn't an altermagnet, since a translation takes one spin's atoms to the other's, which makes the two spins' bands the same at every k-point. Of the orders that were searched, the best altermagnet lies 1.4 meV per Cr higher. That compares the best order of each sort on the structure and k-points of the search's rougher runs, and so leaves out what each gains by relaxing. The two oppose about the same shares of the near pairs of spins, so a list of orders by those shares may show them as one.", "The remaining notes are on the crystal's structure and ground state.", "Without a U, the gap in r²SCAN of a compound with moments on an open d shell can be several times too narrow."]}}